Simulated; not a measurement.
{"formula": "Fe7B3", "space_group": "P6_3mc", "property": "plasma frequency and Fermi velocity", "method": {"name": "r²SCAN", "program": "The DFT code and BoltzTraP2 26.3.1", "known_error": "In our tests on 28 metals, its plasma frequencies missed the measured ones by 13% in the median and were mostly too high, most of all in the magnets Fe and FeSn, at 1.7 and 2.6 times the measured."}, "notes": ["BoltzTraP2 interpolated the bands from 592 irreducible k-points. The sums over the Fermi surface are at 300 K, without spin–orbit coupling. The plasma frequency is Drude's, unscreened. All electrons are taken to have one mean free path λ, which isn't calculated. Correlations that make electrons heavier are left out.", "These are the figures of the magnetic order that is given, and can change much with that order.", "The remaining notes are on the crystal's structure and ground state.", "r²SCAN puts the magnetic metals Cr, Fe and Co too low in energy beside many of their compounds, so one that has been made can seem unstable, most of all where that element is among its competing phases.", "r²SCAN can give a metal moments that are too large, or that the real one lacks, and can choose the wrong order."], "structure": {"cell": {"a": 7.194, "c": 4.269}, "sites": [["Fe", "2b", "1/3", "2/3", 0], ["Fe", "6c", 0.1269, 0.8731, 0.232], ["Fe", "6c", 0.4574, 0.5426, 0.4878], ["B", "6c", 0.1873, 0.8127, 0.7801]], "relaxed_in": "r²SCAN", "starting_structure": "a guess, made by putting other elements into another crystal's structure, and relaxing or resizing it with learned potentials"}, "values": {"plasma_frequency_eV": 3.31, "rms_fermi_velocity_1e5_m_per_s": 3.26, "resistivity_times_mean_free_path_1e-16_ohm_m2": 17.7, "lowest_plasma_frequency_eV": 2.7, "highest_plasma_frequency_eV": 4.27, "resistivity_times_mean_free_path_along_best_axis_1e-16_ohm_m2": 11.5, "resistivity_times_mean_free_path_along_worst_axis_1e-16_ohm_m2": 24.2, "spin_polarisation_of_current_percent": 68}, "ground_state": {"method": "r²SCAN", "program": "dft", "energy_above_hull_meV_per_atom": 67, "magnetic_order": "ferromagnetic"}, "notes_on_the_results": {"notes": ["The plasma frequency is 2.70 eV in the ab plane and 4.27 along c, with a root mean square of 3.31.", "The resistivity times λ is 24.2 × 10⁻¹⁶ Ω m² in the ab plane and 11.5 along c, with a harmonic mean of 17.7.", "The mean plasma frequency is 3.03 eV for the majority spin and 1.33 eV for the minority spin, which add in squares. In these sums the two spins have 0.16 and 0.22 states per eV and atom, with root-mean-square velocities of 4.58 and 1.73 × 10⁵ m/s. With one relaxation time, the current's spin polarisation is 68%, in favour of the majority spin."]}, "run_times": {"this_property": ["r²SCAN single point with band energies, 12 runs (20 atoms, 588 k-points, spin-polarised): from 32 s (bands at 48 k-points) to 79 s (bands at 252 k-points) on 16 vCPUs (AMD EPYC), summing to 13 min.", "BoltzTraP2, band interpolation and Boltzmann transport, 4 runs (20 atoms, 20 bands): from 6 s (252 irreducible k-points) to 11 s (592 irreducible k-points) on 4 vCPUs (AMD EPYC), summing to 32 s.", "Together these used 3.5 vCPU-hours."]}}